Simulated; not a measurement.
{"material": "ZnSe/GaAs on Ge(110)", "family": "junctions between semiconductors of different families", "design": {"substrate": "Ge", "face": "110", "first": "ZnSe", "second": "GaAs"}, "junction": "ZnSe/GaAs on Ge(110)", "substrate": "Ge", "face": "110", "method": "VASP. Each layer is strained to the substrate's lattice and relaxed in r²SCAN+rVV10. Its band edges are HSE06's, plus the shift that spin–orbit coupling gives the valence edge in r²SCAN. A superlattice of the two, relaxed in r²SCAN, lines them up. An alloy's conduction edge is the centre of its lowest unfolded valley.", "check_against_measurements": {"summary": "Against 14 measured junctions between families, the barrier for holes missed by 0.38 eV on average and by up to 0.75. Ten have germanium or its tin alloy as one side, six of them from one laboratory, and all ten steps came out too large in size. Only two join a III–V to a II–VI, and both came out about 0.2 eV too small. The other two, with silicon and copper chloride, came out 0.6 eV too small, and silicon-rich layers were left out of these rules after that was seen. Ten were measured on (001), where the offset depends on the interface's make-up, and all were calculated on (110). Barriers for electrons missed by 0.34 on average, their changes were no better than predicting none, and the gaps weren't scored.", "properties": {"barrier for holes": {"bar": "missed, with values 0.38 eV off on average against a bar of 0.34, though its error in a change is 0.17 where predicting no change has 0.49", "least_change_taken_as_resolved": "0.65 eV"}}, "failed": {"barrier for electrons": "an error in a change of 0.34 eV, against a bar of 0.17 and 0.33 for predicting no change"}}, "limits": "The atoms are at rest and the interfaces abrupt. Each layer is taken as coherent and uniform, whether or not it could be grown so. This method's gaps are mostly too small, by up to about 0.3 eV in cubic III–V compounds, 0.5 in cubic II–VI ones and 0.9 in ZnO, so it can close a narrow gap that is really open. Real interfaces between families mix and dope each other, which is left out.", "definition": "A barrier is the step in energy that a carrier meets in passing from the first layer into the second, as the mean of the superlattice's two interfaces. For electrons it is the second layer's conduction edge less the first's, and for holes the first layer's valence edge less the second's.", "barriers_eV": {"HSE06": {"electrons": -0.057, "holes": -0.971}, "HSE06 with spin–orbit coupling": {"electrons": -0.057, "holes": -0.956}}, "alignment_as_calculated": "of type I, with both carriers in the second layer, though its smaller barrier is near enough to zero for the method's error to change the type", "first_layer": {"material": "ZnSe", "cell": "four atoms", "unstrained_a_by_Vegards_law_A": 5.647, "mean_strain_in_plane_percent": 0.05, "strain_along_growth_axis_percent": -0.03, "mean_tensile_stress_in_plane_GPa": 0.1, "mean_bond_lengths_A": {"Zn–Se": 2.446}, "band_gap_eV": {"HSE06": 2.442, "HSE06 with spin–orbit coupling": 2.319}, "HSE06_valleys_above_conduction_edge_eV": {"Γ": [0.0], "L": [1.22, 1.22, 1.22, 1.22], "X": [1.38, 1.38, 1.39], "Δ": [1.51, 1.51, 1.51]}, "r2SCAN_splitting_of_top_two_valence_bands_eV": 0.002, "structure_before_relaxing": {"cell_A": [[3.995, 0.0, 0.0], [0.0, 5.65, 0.0], [0.0, 0.0, 3.992]], "symbols": ["Zn", "Se", "Zn", "Se"], "positions_A": [[0.0, 0.0, 0.998], [0.0, 1.412, 2.994], [1.998, 2.825, 2.994], [1.998, 4.238, 0.998]]}, "structure_after_relaxing": {"cell_A": [[3.995, 0.0, 0.0], [0.0, 5.65, 0.0], [0.0, 0.0, 3.992]], "symbols": ["Zn", "Se", "Zn", "Se"], "positions_A": [[0.0, 0.0, 0.998], [0.0, 1.412, 2.994], [1.998, 2.825, 2.994], [1.998, 4.238, 0.998]]}}, "second_layer": {"material": "GaAs", "cell": "four atoms", "unstrained_a_by_Vegards_law_A": 5.651, "mean_strain_in_plane_percent": -0.02, "strain_along_growth_axis_percent": 0.01, "mean_tensile_stress_in_plane_GPa": -0.1, "mean_bond_lengths_A": {"Ga–As": 2.447}, "band_gap_eV": {"HSE06": 1.414, "HSE06 with spin–orbit coupling": 1.306}, "HSE06_valleys_above_conduction_edge_eV": {"Γ": [0.0], "L": [0.35, 0.35, 0.35, 0.35], "Δ": [0.62, 0.62, 0.62], "X": [0.65, 0.65, 0.65]}, "r2SCAN_splitting_of_top_two_valence_bands_eV": 0.001, "structure_before_relaxing": {"cell_A": [[3.995, 0.0, 0.0], [0.0, 5.65, 0.0], [0.0, 0.0, 3.996]], "symbols": ["Ga", "As", "Ga", "As"], "positions_A": [[0.0, 0.0, 0.999], [0.0, 1.412, 2.997], [1.998, 2.825, 2.997], [1.998, 4.238, 0.999]]}, "structure_after_relaxing": {"cell_A": [[3.995, 0.0, 0.0], [0.0, 5.65, 0.0], [0.0, 0.0, 3.996]], "symbols": ["Ga", "As", "Ga", "As"], "positions_A": [[0.0, 0.0, 0.999], [0.0, 1.412, 2.997], [1.998, 2.825, 2.997], [1.998, 4.238, 0.999]]}}, "superlattice_before_relaxing": {"cell_A": [[3.995, 0.0, 0.0], [0.0, 5.65, 0.0], [0.0, 0.0, 31.952]], "symbols": ["Zn", "Se", "Zn", "Se", "Zn", "Se", "Zn", "Se", "Zn", "Se", "Zn", "Se", "Zn", "Se", "Zn", "Se", "Ga", "As", "Ga", "As", "Ga", "As", "Ga", "As", "Ga", "As", "Ga", "As", "Ga", "As", "Ga", "As"], "positions_A": [[3.995, 0.0, 0.998], [3.995, 1.412, 2.994], [1.998, 2.825, 2.994], [1.998, 4.238, 0.998], [3.995, 0.0, 4.99], [3.995, 1.412, 6.986], [1.998, 2.825, 6.986], [1.998, 4.238, 4.99], [3.995, 0.0, 8.981], [3.995, 1.412, 10.977], [1.998, 2.825, 10.977], [1.998, 4.238, 8.981], [3.995, 0.0, 12.973], [3.995, 1.412, 14.969], [1.998, 2.825, 14.969], [1.998, 4.238, 12.973], [3.995, 0.0, 16.966], [3.995, 1.412, 18.964], [1.998, 2.825, 18.964], [1.998, 4.238, 16.966], [3.995, 0.0, 20.962], [3.995, 1.412, 22.961], [1.998, 2.825, 22.961], [1.998, 4.238, 20.962], [3.995, 0.0, 24.959], [3.995, 1.412, 26.957], [1.998, 2.825, 26.957], [1.998, 4.238, 24.959], [3.995, 0.0, 28.955], [3.995, 1.412, 30.953], [1.998, 2.825, 30.953], [1.998, 4.238, 28.955]]}, "superlattice_after_relaxing": {"cell_A": [[3.995, 0.0, 0.0], [0.0, 5.65, 0.0], [0.0, 0.0, 31.952]], "symbols": ["Zn", "Se", "Zn", "Se", "Zn", "Se", "Zn", "Se", "Zn", "Se", "Zn", "Se", "Zn", "Se", "Zn", "Se", "Ga", "As", "Ga", "As", "Ga", "As", "Ga", "As", "Ga", "As", "Ga", "As", "Ga", "As", "Ga", "As"], "positions_A": [[3.995, -0.002, 0.949], [3.995, 1.344, 3.001], [1.998, 2.753, 2.993], [1.998, 4.192, 1.0], [3.995, -0.059, 4.997], [3.995, 1.358, 6.992], [1.998, 2.771, 6.984], [1.998, 4.178, 4.982], [3.995, -0.054, 8.989], [3.995, 1.354, 10.99], [1.998, 2.767, 10.975], [1.998, 4.183, 8.98], [3.995, -0.071, 12.978], [3.995, 1.369, 14.969], [1.998, 2.824, 15.019], [1.998, 4.171, 12.968], [3.995, -0.008, 17.035], [3.995, 1.487, 18.964], [1.998, 2.9, 18.967], [1.998, 4.264, 16.95], [3.995, 0.062, 20.957], [3.995, 1.474, 22.954], [1.998, 2.885, 22.963], [1.998, 4.3, 20.969], [3.995, 0.06, 24.95], [3.995, 1.474, 26.946], [1.998, 2.886, 26.957], [1.998, 4.299, 24.96], [3.995, 0.074, 28.949], [3.995, 1.438, 30.968], [1.998, 2.816, 30.883], [1.998, 4.311, 28.953]]}, "run_times": ["r²SCAN+rVV10 relaxation of a strained layer in VASP, 2 runs (4 atoms): 59 to 89 s each on 16 vCPUs (AMD EPYC).", "r²SCAN and HSE06 levels of a strained layer in VASP, 2 runs (4 atoms): 162 to 190 s each on 16 vCPUs (AMD EPYC).", "r²SCAN levels of a strained layer, without and with spin–orbit coupling, in VASP, 2 runs (4 atoms): 37 to 41 s each on 16 vCPUs (Intel Xeon).", "r²SCAN relaxation of the superlattice in VASP (32 atoms): 853 s on 16 vCPUs (AMD EPYC)."]}